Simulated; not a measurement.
{"formula": "MnGeAsO", "space_group": "P4/nmm", "property": "electric field gradients and quadrupole couplings", "method": {"name": "r²SCAN+rVV10", "program": "dft", "known_error": "In our tests on 74 crystals, none a known magnet or with a U, 83 quadrupole couplings lay typically 10% from the measured ones, but small ones can be far off, and in four salts with nearly degenerate d orbitals Fe's Mössbauer splittings were mostly 1.6 to 3 times too large."}, "notes": ["The gradients are for atoms at rest. Vzz is the tensor's principal value of largest size. A coupling is the size of eQVzz/h, for the isotope's tabulated quadrupole moment Q (Stone, IAEA, INDC(NDS)-0833, 2021).", "The gradients are those of the magnetic state, whose order, uneven filling of the orbitals or slight distortion can give a site a gradient or an asymmetry that the structure's symmetry forbids. Where it makes a site's atoms differ, the largest is given. An NQR line leaves out the hyperfine field of that order, which would split it.", "The remaining notes are on the crystal's structure and ground state.", "r²SCAN+rVV10 can give a metal moments that are too large, or that the real one lacks, and can choose the wrong order."], "caution": "Some of these results are doubtful; see the notes after them.", "structure": {"origin_choice": 2, "cell": {"a": 3.622, "c": 10.066}, "sites": [["Mn", "2a", 0.75, 0.25, 0], ["Ge", "2c", 0.25, 0.25, 0.3981], ["As", "2c", 0.25, 0.25, 0.8354], ["O", "2b", 0.75, 0.25, 0.5]], "relaxed_in": "r²SCAN+rVV10", "starting_structure": "a calculated one from the Open Quantum Materials Database"}, "values": {"sites": {"Mn": {"Vzz_1e21_V_per_m2": 1.16, "asymmetry": 0.0, "isotope": "55Mn", "quadrupole_coupling_size_MHz": 9.25, "highest_NQR_line_MHz": 2.78}, "Ge": {"Vzz_1e21_V_per_m2": -9.36, "asymmetry": 0.0, "isotope": "73Ge", "quadrupole_coupling_size_MHz": 44.4, "highest_NQR_line_MHz": 7.4}, "As": {"Vzz_1e21_V_per_m2": -3.72, "asymmetry": 0.0, "Vzz_axis": "along c", "isotope": "75As", "quadrupole_coupling_size_MHz": 28.0, "highest_NQR_line_MHz": 14.0}, "O": {"Vzz_1e21_V_per_m2": -0.01}}}, "ground_state": {"method": "r²SCAN+rVV10", "program": "dft", "energy_above_hull_meV_per_atom": 471, "magnetic_order": "antiferromagnetic"}, "notes_on_the_results": {"notes": ["By Löwdin's projections, As's p orbital along the axis of Vzz holds 1.31 electrons, and the two across it 1.22 each on average. These counts move charge from anions to cations, so they compare only between sites with like neighbours, and to about 0.03 electron. In our tests an imbalance of under 0.2 electron followed the gradient poorly.", "At Mn, Ge and O, a coarser mesh of k-points may change the gradient by up to a quarter, or by 0.04 × 10²¹ V/m² where it is small.", "At O the asymmetry comes out as 0.00, and 17O's coupling and highest NQR line as 0.0046 and 0.0014 MHz. Only Vzz is given as a value, and it shows only that the gradient is near zero, since in a metal so small a one may be mostly the k-mesh's noise.", "The remaining notes are on the crystal's structure and ground state.", "The crystal's relaxation moved far from the starting structure.", "Another structure of this formula, one from OQMD in space group P4/nmm too but with its atoms arranged differently, lies 130 meV per atom below the crystal."]}, "run_times": {"this_property": ["r²SCAN+rVV10 single point with electric field gradients, 2 runs (8 atoms, spin-polarised): 45 s (1,568 k-points) and 55 s (3,072 k-points) on 16 vCPUs (AMD EPYC).", "r²SCAN+rVV10 single point (8 atoms, 726 k-points, spin-polarised): 30 s on 16 vCPUs (AMD EPYC).", "Together these used 35 vCPU-minutes."]}}